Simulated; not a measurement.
{"formula": "Ca3SnS4", "space_group": "P4/mmm", "property": "elastic stiffness", "method": {"name": "r²SCAN, from the stresses under strains of about 1% with the atoms relaxed, at 0 K", "program": "dft", "known_error": "In our tests of r²SCAN on semiconductors and insulators without moments, the bulk modulus was typically 6% from the measured one (167 crystals), and the shear modulus 4%, mostly too high (57)."}, "notes": ["The constants are the independent ones, in Voigt's notation, with x along a and y in the plane of a and b.", "The first three moduli are a polycrystal's, as Hill's means of Reuss's and Voigt's bounds, and they give the sound speeds and the Debye temperature. The hydrostatic bulk modulus is a single crystal's, in the limit of zero pressure. The minimum conductivity is Cahill's estimate of what vibrations alone would carry in the same solid fully disordered, at high temperature, and isn't the crystal's.", "An elastically stable crystal can still have unstable vibrations.", "The values leave out spin–orbit coupling."], "values": {"bulk_modulus_GPa": 60.5, "shear_modulus_GPa": 37.7, "young_modulus_GPa": 93.7, "poisson_ratio": 0.24, "elastically_stable": true, "elastic_constants_GPa": {"C11": 112, "C12": 48.2, "C13": 22.5, "C33": 134, "C44": 26.8, "C66": 57.6}, "density_g_per_cm3": 3.23, "hydrostatic_bulk_modulus_GPa": 60.5, "bulk_modulus_bounds_GPa": [60.5, 60.5], "shear_modulus_bounds_GPa": [35.5, 39.9], "universal_anisotropy_index": 0.63, "bulk_over_shear_modulus": 1.61, "young_moduli_along_x_y_z_GPa": [90.2, 90.2, 128], "linear_compressibilities_along_x_y_z_per_TPa": [5.45, 5.45, 5.62], "longitudinal_sound_speed_km_per_s": 5.85, "transverse_sound_speed_km_per_s": 3.42, "mean_sound_speed_km_per_s": 3.79, "debye_temperature_K": 393, "minimum_lattice_thermal_conductivity_W_per_m_K": 0.86}, "structure": {"cell": {"a": 4.05, "c": 11.494}, "sites": [["Ca", "1a", 0, 0, 0], ["Ca", "2h", 0.5, 0.5, 0.2491], ["Sn", "1b", 0, 0, 0.5], ["S", "1c", 0.5, 0.5, 0], ["S", "1d", 0.5, 0.5, 0.5], ["S", "2g", 0, 0, 0.2468]], "relaxed_in": "r²SCAN", "starting_structure": "a calculated one from the Alexandria database"}, "ground_state": {"method": "r²SCAN", "program": "dft", "energy_above_hull_meV_per_atom": 34, "magnetic_order": "none"}, "notes_on_the_results": {"notes": ["The remaining notes are on the crystal's structure and ground state.", "At its size, the gap in r²SCAN is typically 20 to 40% too narrow, by our tests, and can be under half the real one."]}, "run_times": {"this_property": ["r²SCAN relaxation in a fixed cell for the elastic constants, 2 runs (8 atoms, 100 k-points, 3 steps): 8 to 9 s each on 16 vCPUs (AMD EPYC).", "r²SCAN relaxation in a fixed cell for the elastic constants, 2 runs (8 atoms, 100 k-points): 9 s (1 step) and 9 s (2 steps) on 4 vCPUs (AMD EPYC).", "Together these used 5.7 vCPU-minutes."]}}